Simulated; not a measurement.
{"formula": "Cr2Rh3", "space_group": "I4/mmm", "property": "optical response and colour of a metal", "method": {"name": "r²SCAN", "program": "dft", "known_error": "In our tests on 21 metals, its reflectance near 633 nm missed the measured one by 4 percentage points in the median, but by 19 to 28 in copper, TiN and AuAl₂, and in an earlier test by 38 in VN."}, "notes": ["The spectrum is that of independent particles, without local fields or spin–orbit coupling. The free electrons' damping isn't calculated, but taken as 0.1 eV. The transitions between bands are smeared by 0.1 eV, and their lifetimes, which would smooth peaks and dips, are left out.", "A reflectance is a flat surface's at normal incidence, and the colour is that of its mirror reflection in daylight. They and ε are means over polarisations. The film is free-standing and has that mean ε, and the sunlight is AM1.5G. The sphere is far smaller than the wavelength, and a value for a range is a mean over photon energy. The dip is the lowest clear local minimum from 390 to 750 nm, and its place is only rough.", "These are the figures of the magnetic order that is given, and can change much with that order. The plasma energy and colour can be far off if the moments are false.", "The lowest plasmon is taken as the first energy at which ε₁ rises through zero with an ε₂ under 2, or under 5 if that zero is sharp. The strongest peak of energy loss can lie far higher. Over 8 eV ε₁ often grazes zero, so the plasmon can be many eV wide, and another zero could have counted. Its energy hasn't been tested against measurement.", "The remaining notes are on the crystal's structure and ground state.", "r²SCAN puts the magnetic metals Cr, Fe and Co too low in energy beside many of their compounds, so one that has been made can seem unstable, most of all where that element is among its competing phases.", "r²SCAN can give a metal moments that are too large, or that the real one lacks, and can choose the wrong order.", "r²SCAN's large moments on Cr made several metals' volumes over 5% too large in our tests."], "structure": {"cell": {"a": 2.695, "c": 18.638}, "sites": [["Cr", "4e", 0, 0, 0.4008], ["Rh", "2a", 0, 0, 0], ["Rh", "4e", 0, 0, 0.1976]], "relaxed_in": "r²SCAN", "starting_structure": "a calculated one from the Alexandria database"}, "values": {"unscreened_plasma_energy_of_free_electrons_eV": 4.22, "polarisation_of_plasmon_and_onset": "across c", "lowest_plasmon_eV": 9.59, "interband_onset_eV": null, "reflectance_percent": {"450 nm": 61, "550 nm": 64, "633 nm": 70, "650 nm": 71}, "permittivity_at_633_nm": {"ε1": -15, "ε2": 29}, "dip_in_reflectance": {"wavelength_nm": 460, "reflectance_percent": 61}, "interband_ε2": {"0.5 eV": 160, "0.75 eV": 98, "1 eV": 73, "1.25 eV": 60, "1.5 eV": 46, "2 eV": 28, "3 eV": 25, "5 eV": 6.0}, "plasmonic_quality_−ε1/ε2_at_633_nm": 0.51, "colour_CIELAB": {"L*": 85, "a*": 2, "b*": 3, "C*": 4}, "sunlight_absorbed_by_an_opaque_piece_percent": 29, "daylight_through_a_10_nm_film_percent": 15, "width_of_hyperbolic_range_eV": null, "absorption_of_a_small_sphere_in_water_um2_per_um3": {"400 to 700 nm": 9.6, "700 to 1350 nm": 2.5}, "mean_interband_ε2_from_800_to_2500_nm": 80}, "ground_state": {"method": "r²SCAN", "program": "dft", "energy_above_hull_meV_per_atom": 30, "magnetic_order": "antiferromagnetic"}, "notes_on_the_results": {"notes": ["The free electrons' plasma energy is 4.22 eV (4.7 across c and 3.1 along c). The plasmon is given for light polarised across c, where the crystal conducts best. With the transitions between bands, the lowest plasmon lies at 9.59 eV, where that polarisation's ε₁ rises through zero and ε₂, with the free electrons' part, is 1.7.", "For light polarised across c, the ε₂ of the transitions between bands is already over 1 at 0.3 eV, the lowest energy that is looked at, so no onset is given. A clear window, in which it stays under 1 just above the plasmon, is looked for only where the plasmon lies under 5 eV.", "At 633 nm, depending on the polarisation, the reflectance runs from 67 to 74%, a contrast of 8 points by the unrounded values.", "The absorption of a small sphere of it in water has no strong, clear peak between 0.5 and 5 eV, but rises to 74 μm² per μm³ by 5 eV. The sphere's plasmon needs ε₁ near −3.5 and a small ε₂.", "From 0.68 eV to 0.73 eV, ε₁ is negative for one polarisation and positive for another. But to count as hyperbolic it has to be larger in size than ε₂ in both, and no such range is 0.05 eV wide. Within that stretch it comes nearest at 0.72 eV, where ε is −55 + 107i across c and 0.37 + 105i along c.", "The order of its spins splits polarisations that the structure makes alike, so its contrast between polarisations and any hyperbolic range may owe something to that order, and aren't given as values."]}, "run_times": {"this_property": ["r²SCAN single point with independent-particle optics (10 atoms, 640 k-points, 320-point k-mesh for the optics, 175 bands, k·p interpolation between the k-points, spin-polarised): 1.8 min on 16 vCPUs (AMD EPYC)."]}}